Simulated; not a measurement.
{"formula": "TiFe12", "space_group": "I4/mmm", "property": "Bader charges", "method": {"name": "r²SCAN, with Bader's analysis of the density", "program": "our DFT code", "known_error": "In our tests on over 100 crystals, our DFT code's and VASP's mean charges of an element differed by 0.01 e in the median, and by about 0.3 e at most, in perchlorates, where our DFT code's match a calculation with all the electrons."}, "notes": ["Sites are numbered by element in the order of the structure's list, and are given only where an element's atoms differ by 0.05 e or more.", "A Bader charge is not an oxidation state: in a salt it's usually smaller, and in an alloy it also counts how the atoms share the space.", "Our own script averages the atoms' charges, and gives any maximum of the density on a bond between two like atoms of a non-metal or metalloid to those atoms.", "Electrons between the atoms, as in an electride, count as an atom's unless the density has a maximum there.", "The remaining notes are on the crystal's structure and ground state.", "r²SCAN puts the magnetic metals Cr, Fe and Co too low in energy beside many of their compounds, so one that has been made can seem unstable, most of all where that element is among its competing phases.", "r²SCAN can give a metal moments that are too large, or that the real one lacks, and can choose the wrong order."], "values": {"mean_charges_e": {"Ti": 1.41, "Fe": -0.12}, "charges_of_unlike_sites_e": {"Fe1": -0.24, "Fe2": 0.07, "Fe3": -0.19}, "mean_basin_volumes_Å3": {"Ti": 11.6, "Fe": 12.7}}, "structure": {"cell": {"a": 8.321, "c": 4.727}, "sites": [["Ti", "2a", 0, 0, 0], ["Fe", "8f", 0.25, 0.25, 0.25], ["Fe", "8i", 0.3557, 0, 0], ["Fe", "8j", 0.2868, 0.5, 0]], "relaxed_in": "r²SCAN", "starting_structure": "a guess, made by putting other elements into a structure that a learned potential had relaxed, and scaling its cell"}, "ground_state": {"method": "r²SCAN", "program": "our DFT code", "energy_above_hull_meV_per_atom": 111, "magnetic_order": "ferrimagnetic"}, "run_times": {"this_property": ["Our DFT code, r²SCAN single point with Bader charges (13 atoms, 648 k-points, spin-polarised): 27 s on 16 vCPUs (AMD EPYC)."]}}